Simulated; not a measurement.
{"formula": "Zn2TaMoO6", "space_group": "P2_1/m", "property": "band gap and magnetic moments under pressure", "method": {"name": "r²SCAN+U (U = 2.7 eV on Mo), from cells of slightly less and more volume with the shape and atoms relaxed, at 0 K", "program": "dft", "known_error": "In our tests of r²SCAN on nine mostly stiff crystals without moments, the gap's dE/d ln V was on average 1.0 eV from the measured one and its dE/dP 7 meV per GPa, though a soft crystal's error per GPa can be many times that, and those tests say nothing of a magnet's slopes."}, "notes": ["The slopes leave out spin–orbit coupling, which can change them.", "The remaining notes are on the crystal's structure and ground state.", "The gap in r²SCAN+U may be too narrow, but a U on Mo or W can also open a gap in a crystal that is really a metal.", "r²SCAN+U can choose the wrong magnetic order, or give one to a crystal that really has none."], "caution": "Some of these results are doubtful; see the notes after them.", "structure": {"cell": {"a": 5.316, "b": 7.727, "c": 5.324, "beta": 91.67}, "sites": [["Zn", "2e", 0.0327, 0.25, 0.5042], ["Zn", "2e", 0.5189, 0.25, 0.9796], ["Ta", "2a", 0, 0, 0], ["Mo", "2d", 0.5, 0, 0.5], ["O", "2e", 0.3969, 0.25, 0.623], ["O", "2e", 0.9207, 0.25, 0.8768], ["O", "4f", 0.1619, 0.5666, 0.6851], ["O", "4f", 0.3217, 0.0686, 0.1531]], "relaxed_in": "r²SCAN+U (U = 2.7 eV on Mo)", "starting_structure": "a calculated one from the Alexandria database"}, "values": {"gap_slope_with_pressure_meV_per_GPa": null, "gap_slope_with_log_volume_eV": null, "least_direct_gap_slope_with_log_volume_eV": null, "log_moment_slope_with_log_volume": 0.2, "hydrostatic_bulk_modulus_GPa": 198}, "ground_state": {"method": "r²SCAN+U", "program": "dft", "energy_above_hull_meV_per_atom": 84, "band_gap_eV": 2.49, "band_gap_with_spin_orbit_eV": 2.45, "magnetic_order": "antiferromagnetic"}, "notes_on_the_results": {"notes": ["With 2% less and more volume (steps of 0.02 in ln V), and the shape and atoms relaxed, in the same magnetic order, the pressure changes by +4.17 and −3.74 GPa, which is a bulk modulus of 198 GPa. Each 1% of volume changes a by 0.34%, b by 0.34% and c by 0.32%, and the angles too.", "The r²SCAN+U gap changes by −50 meV when squeezed and by −29 meV when stretched. Those make no single slope. The squeezed side alone gives a dE/d ln V of 2.50 eV and the stretched side −1.44, and neither counts as a result.", "The least direct gap changes by −50 meV when squeezed and by −29 meV when stretched. Those make no single slope. The squeezed side alone gives a dE/d ln V of 2.50 eV and the stretched side −1.44, and neither counts as a result.", "The integral of the spin density's size, which is 0.30 μB per atom, changes by −0.40% when squeezed and by +0.39% when stretched, so d ln m/d ln V is 0.20."]}, "run_times": {"this_property": ["r²SCAN+U relaxation in a fixed cell, 9 runs (40 atoms, 105 k-points, spin-polarised): from 68 s (2 steps) to 2.4 min (5 steps) on 16 vCPUs (AMD EPYC), summing to 18 min.", "r²SCAN+U single point with band energies, 3 runs (40 atoms, 105 k-points, spin-polarised): from 60 s (bands at 34 k-points) to 79 s (bands at 56 k-points) on 16 vCPUs (AMD EPYC), summing to 3.6 min.", "Together these used 5.7 vCPU-hours."]}}